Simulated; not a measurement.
{"formula": "Bi7O5F11", "space_group": "C2", "property": "spin–orbit splittings at the band edges", "method": {"name": "r²SCAN with spin–orbit coupling", "program": "dft", "known_error": "In our tests on 11 semiconductors with no atom heavier than tellurium, r²SCAN's split-off energies were typically 5% under the measured ones (in Carrier and Wei, arXiv:cond-mat/0403409), while its gaps are usually too narrow, and its spin splittings have had only one test against measurement (Sakano et al., arXiv:1205.3005)."}, "notes": ["The bands, and so the gap, were made self-consistent with spin–orbit coupling, with no atom moved.", "Coordinates of k are in the reciprocal axes of the conventional cell.", "The remaining notes are on the crystal's structure and ground state.", "With spin–orbit coupling a gap in r²SCAN is usually too narrow, so it needn't be nearer the real one than the gap without."], "structure": {"cell": {"a": 13.547, "b": 5.536, "c": 9.178, "beta": 95.73}, "sites": [["Bi", "2a", 0, 0, 0], ["Bi", "4c", 0.0693, 0.6078, 0.7119], ["Bi", "4c", 0.1251, 0.0232, 0.4206], ["Bi", "4c", 0.193, 0.5953, 0.1392], ["O", "2b", 0, 0.8096, 0.5], ["O", "4c", 0.0573, 0.8233, 0.2257], ["O", "4c", 0.107, 0.7295, 0.9499], ["F", "2b", 0, 0.3037, 0.5], ["F", "4c", 0.0578, 0.3321, 0.2169], ["F", "4c", 0.1418, 0.972, 0.6918], ["F", "4c", 0.179, 0.2434, 0.981], ["F", "4c", 0.1894, 0.6587, 0.4643], ["F", "4c", 0.2439, 0.9671, 0.2419]], "relaxed_in": "r²SCAN", "starting_structure": "a measured one from the Crystallography Open Database"}, "values": {"r²SCAN_gap_without_the_coupling_eV": 4.53, "r²SCAN_gap_with_the_coupling_eV": 3.95, "valence_top_at": "near k = (0.75, 0, 0.33)", "conduction_bottom_at": "near k = (0.87, 0, −0.31)", "valence_spin_splitting_meV": 20, "conduction_spin_splitting_meV": 44, "conduction_spin_splitting_coefficient_α_eV_Å": 0.28}, "measured": ["Measured: band gap 4.05 eV (UV-vis diffuse reflectance)."], "ground_state": {"method": "r²SCAN", "program": "dft", "energy_above_hull_meV_per_atom": 0, "magnetic_order": "none"}, "notes_on_the_results": {"notes": ["Without the coupling, neither edge is a threefold level that lies clear of the other bands, so no split-off energy is given.", "Spins at the valence edge: the band's two branches lie 20 meV apart. The edge lies 0.171 Å⁻¹ from the zone-boundary point k = (1, 0, −0.5), where time reversal makes them meet, and 27 meV higher than the band there. That is more than the splitting, so the edge has been moved by something else, and no linear coefficient describes it. Close to that point the band's branches part by 2αk, with α of 0.17 eV Å roughly along [0 0 1] and next to nothing across it, which doesn't count as the edge's.", "Spins at the conduction edge: the band's two branches lie 44 meV apart. The edge lies 0.136 Å⁻¹ from the zone-boundary point k = (1, 0, −0.5), where time reversal makes them meet, and 18 meV lower than the band there. Near that point they part by 2αk, with a linear coefficient α of 0.28 eV Å roughly along [1 0 2], 0.17 roughly along [1 0 −1], and 0.12 at right angles to both. The edge's offset is partly in a direction with less splitting, and parts the levels only as 0.099 Å⁻¹ would at the largest α. The spins point towards the point or away from it, in a radial pattern, one way where k lies roughly along [3 0 1] and the other way where it lies across that. Their component along any one axis makes up at most 68% of their squared length, with each direction of k weighted by its splitting squared. But the spin–orbit field that splits the branches keeps less to one axis than the spins do, since they follow it more fully along some axes than along others. The field's share, which is the largest α² over the sum of α² along α's three principal axes, is 63%, and counts as the overall share. Rashba's pattern makes up 2% of the spins' squared length, with the same weights.", "The remaining notes are on the crystal's structure and ground state.", "Without spin–orbit coupling, a wide gap in r²SCAN of an oxide of Bi is typically within about 10% of the measured edge of absorption."]}, "run_times": {"this_property": ["r²SCAN+SOC single point with band energies (23 atoms, 30 k-points, with a search for the band edges over many further k-points): 77 s on 16 vCPUs (AMD EPYC)."]}}